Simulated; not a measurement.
{"formula": "BiNiTaO6", "space_group": "P4_2nm", "property": "electronic permittivity and Born charges", "method": {"name": "HSE06 perturbation theory, with the ions held, on the structure from r²SCAN+U (U = 2.4 eV on Ni), in its magnetic order and averaged over that order's domains", "program": "dft", "known_error": "In our tests of HSE06 on 15 magnetic insulators, beside four in which it gave no value or didn't finish, the electronic permittivity was typically 6% from the measured one, and no crystal's mean error was much over 10%, except in two compounds of Eu, whose values were 20 and 51% too high."}, "notes": ["The indices and the reflectance, at normal incidence, hold well below the gap and above the vibrations, and the polarisability is by Clausius and Mossotti's relation. A single permittivity is a mean over directions, and the single index and the reflectance follow from the mean electronic permittivity. The principal indices are listed lowest first, and the birefringence is their spread.", "Tensors have x along a and y in the plane of a and b, and a Born tensor is that of the atom at its site's listed position, with a row for each direction of the field. An element's sites are numbered in the structure's order.", "The structure's stability wasn't tested in HSE06.", "The values leave out spin–orbit coupling.", "The remaining notes are on the crystal's structure and ground state.", "In our tests on oxides of divalent Mn or Ni, the gap in r²SCAN with a U was mostly too narrow, by up to 1.8 eV.", "r²SCAN+U can choose the wrong magnetic order, or give one to a crystal that really has none."], "structure": {"cell": {"a": 4.785, "c": 9.419}, "sites": [["Bi", "2a", 0, 0, 0], ["Ni", "2a", 0, 0, 0.3305], ["Ta", "2a", 0, 0, 0.6623], ["O", "4c", 0.1908, 0.1908, 0.5063], ["O", "4c", 0.1938, 0.1938, 0.8244], ["O", "4c", 0.2036, 0.2036, 0.1674]], "relaxed_in": "r²SCAN+U (U = 2.4 eV on Ni)", "starting_structure": "a calculated one from the Alexandria database"}, "values": {"electronic_permittivity": 5.26, "refractive_index": 2.29, "principal_refractive_indices": [2.231, 2.231, 2.414], "birefringence": 0.183, "reflectance_below_the_gap": 0.154, "electronic_polarisability_Å3_per_formula_unit": 15.1, "electronic_permittivity_tensor": [[4.98, 0, 0], [0, 4.98, 0], [0, 0, 5.83]], "born_charges_e": [{"site": "Bi", "mean": 5.33, "tensor": [[5.2, -0.7, 0], [-0.7, 5.2, 0], [0, 0, 5.59]]}, {"site": "Ni", "mean": 2.21, "tensor": [[2.12, -0.44, 0], [-0.44, 2.12, 0], [0, 0, 2.38]]}, {"site": "Ta", "mean": 7.44, "tensor": [[7.05, -0.91, 0], [-0.91, 7.05, 0], [0, 0, 8.23]]}, {"site": "O1", "mean": -2.6, "tensor": [[-2.48, -1.18, 0.9], [-1.18, -2.48, 0.9], [0.67, 0.67, -2.85]]}, {"site": "O2", "mean": -2.43, "tensor": [[-1.9, -0.6, -0.46], [-0.6, -1.9, -0.46], [-0.54, -0.54, -3.49]]}, {"site": "O3", "mean": -2.46, "tensor": [[-2.81, -1.52, -0.19], [-1.52, -2.81, -0.19], [-0.24, -0.24, -1.77]]}]}, "ground_state": {"method": "r²SCAN+U", "program": "dft", "energy_above_hull_meV_per_atom": 60, "magnetic_order": "antiferromagnetic"}, "run_times": {"this_property": ["HSE06 single point (36 atoms, 12 k-points, spin-polarised): 3.4 min on 16 vCPUs (Intel Xeon).", "HSE06 DFPT permittivity and Born charges with their ground state (36 atoms, 12 k-points, further k-points of its own for the field's response, spin-polarised): 13 min on 32 vCPUs (AMD EPYC).", "Together these used 7.7 vCPU-hours."]}}